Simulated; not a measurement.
{"formula": "TiNbO4", "space_group": "Cmmm", "property": "magnetic ground state among collinear orders", "method": {"name": "r²SCAN+U (U = 1.4 eV on Ti)", "program": "dft", "known_error": "On oxides and halides with a U in our tests, it told rightly whether a magnet has a net moment or is an antiferromagnet in 158 of 184, missed measured ordered moments by 0.3 μB on average, and gave an order to 10 of 11 that really have none. Its competing phases and elements may have used one too. Put on one zero, their energies agreed within 0.13 meV per atom in nine of ten, but about one magnetic run in fifty ended in another state."}, "notes": ["The moments are spins alone, and a site's is that within a sphere whose radius is about 0.4 of its atom's shortest bond.", "A label such as O1 counts that element's sites, in the structure's order.", "The polarisation is averaged over about 0.1 eV.", "A U can give moments to a compound with one d electron that really has none, as it does the metal SrVO₃, and VO₂, whose ions really pair."], "caution": "Some of these results are doubtful; see the notes after them.", "values": {"magnetic_order": "ferromagnetic", "kind_of_order_is_decided_in_this_method": true, "net_moment_μB_per_formula_unit": 0.98, "magnetisation_T": 0.17, "site_moments_μB": {"Ti": 0.46, "Nb": 0.21, "O1": -0.03}, "spin_polarisation_at_fermi_level_percent": 77, "list_of_orders": [{"order": "parallel spins", "energy_meV_per_magnetic_atom": 0}, {"order": "spins opposed in none of the Ti–Ti pairs at 3.04 Å, half of the Nb–Ti pairs at 3.70 Å and half of the Ti–Ti pairs at 4.71 Å", "energy_meV_per_magnetic_atom": 10.6}, {"order": "spins opposed in none of the Ti–Ti pairs at 3.04 Å and half at 4.71 Å (0.1 μB on Nb)", "energy_meV_per_magnetic_atom": 21}, {"order": "spins opposed in all of the Ti–Ti pairs at 3.04 Å and none at 4.71 Å (no moment on Nb)", "energy_meV_per_magnetic_atom": 72}]}, "structure": {"cell": {"a": 6.586, "b": 6.742, "c": 3.044}, "sites": [["Ti", "2a", 0, 0, 0], ["Nb", "2c", 0.5, 0, 0.5], ["O", "4h", 0.1956, 0, 0.5], ["O", "4i", 0, 0.3031, 0]], "relaxed_in": "r²SCAN+U (U = 1.4 eV on Ti)", "starting_structure": "a calculated one from the Materials Project"}, "ground_state": {"method": "r²SCAN+U", "program": "dft", "energy_above_hull_meV_per_atom": 22}, "notes_on_the_results": {"notes": ["By their coarse meshes of k-points, the list's energies can be several meV off.", "The crystal lies 22 meV per atom above another structure of this formula, one from Alexandria in space group C2/m.", "This is the lowest state found from 12 collinear starts. The list's distances and energies, per Ti, are from rougher runs with fewer k-points, on the structure relaxed from parallel spins. With the two compared states relaxed and with the full k-points, the best other state of short period lies 19.6 meV per Ti higher. An order that turns over less often, as with two layers up and two down, lies closer to parallel spins, at +9.5 meV per Ti with the full k-points, but isn't counted as the best other state. The list leaves out further states, from +31 up.", "The electrons with a U may settle in several states, and this is the lowest that a search found in this cell.", "It isn't a half-metal: the minority spin has a gap of 2.80 eV, but the Fermi level lies 0.10 eV above it.", "The crystal comes out as a metal with its U, which suits insulators: a U favours moments, and an order of charges or orbitals that would open a gap can be missed."]}}